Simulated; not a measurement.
{"formula": "KNaPrNbO5", "space_group": "P4/nmm", "property": "infrared spectrum", "method": {"name": "r²SCAN, from the harmonic vibrations at Γ and the Born charges", "program": "our DFT code", "known_error": "In our tests of r²SCAN on 200 measured infrared and Raman lines of 41 crystals, half of the frequencies were within 1.6% and nine in ten within 7%, soft ones worst, but no intensity was compared with a measurement; none of those tests used our PAW files with 4f in the core."}, "notes": ["By symmetry, the optical modes are 5A1g + 3B1g + 2B2g + 8Eg, seen in Raman spectra alone; 6A2u + 7Eu, seen in infrared spectra alone; and A1u + A2g + 2B1u + B2u, seen in neither.", "Only a few kinds of bond are examined in naming a mode's motion, so it may also stretch others.", "The lines are at their harmonic, transverse frequencies. Stability away from Γ wasn't calculated. Intensities are areas, averaged over directions and for a mole of the formula as it's written. A relative one has the largest as 100, and is null where symmetry forbids the line. Brackets give the direction of the field that is absorbed. Only the main shares of the kinetic energy are given.", "The remaining notes are on the crystal's structure and ground state.", "Pr is calculated as trivalent, with its 4f electrons held in the core, so their moment and levels are left out. Its PAW file is pslibrary's, regenerated with an added f projector that was set by agreement with VASP.", "Pr's filled 4f level can really lie above the anions' bands, and narrow the gap greatly.", "The gap in r²SCAN is usually too narrow, unless a real 4f level lies inside it."], "caution": "Some of these results are doubtful; see the notes after them.", "structure": {"origin_choice": 2, "cell": {"a": 5.766, "c": 8.26}, "sites": [["K", "2a", 0.75, 0.25, 0], ["Na", "2c", 0.25, 0.25, 0.2411], ["Pr", "2b", 0.75, 0.25, 0.5], ["Nb", "2c", 0.25, 0.25, 0.7454], ["O", "2c", 0.25, 0.25, 0.9675], ["O", "8j", 0.0207, 0.0207, 0.6745]], "relaxed_in": "r²SCAN", "starting_structure": "a calculated one from the Materials Project"}, "values": {"infrared_active_lines": 13, "strongest_line_cm-1": 364, "its_intensity_km_per_mol": 1797, "total_intensity_km_per_mol": 5983, "highest_polar_longitudinal_frequency_cm-1": 853, "lines": [{"frequency_cm-1": 66, "symmetry": "B1g", "relative_intensity": null, "raman_active": true, "kinetic_energy": "K 90%"}, {"frequency_cm-1": 77, "symmetry": "A2u (∥ c)", "relative_intensity": 7, "raman_active": false, "kinetic_energy": "K 87%"}, {"frequency_cm-1": 95, "symmetry": "Eg", "relative_intensity": null, "raman_active": true, "kinetic_energy": "Nb 34%, K 29%, Pr 25%"}, {"frequency_cm-1": 101, "symmetry": "Eu (⊥ c)", "relative_intensity": 1, "raman_active": false, "kinetic_energy": "K 80%, Pr 17%"}, {"frequency_cm-1": 121, "symmetry": "B1g", "relative_intensity": null, "raman_active": true, "kinetic_energy": "Pr 90%"}, {"frequency_cm-1": 123, "symmetry": "Eg", "relative_intensity": null, "raman_active": true, "kinetic_energy": "K 64%"}, {"frequency_cm-1": 151, "symmetry": "Eg", "relative_intensity": null, "raman_active": true, "kinetic_energy": "Pr 51%, Na 20%, O 17%"}, {"frequency_cm-1": 156, "symmetry": "Eu (⊥ c)", "relative_intensity": 29, "raman_active": false, "kinetic_energy": "O 45%, Pr 28%, Nb 16%"}, {"frequency_cm-1": 164, "symmetry": "B1u", "relative_intensity": null, "raman_active": false, "kinetic_energy": "O 100%", "motion": "bends NbO₅ groups"}, {"frequency_cm-1": 167, "symmetry": "A2g", "relative_intensity": null, "raman_active": false, "kinetic_energy": "O 100%", "motion": "turns NbO₅ groups"}, {"frequency_cm-1": 179, "symmetry": "Eu (⊥ c)", "relative_intensity": 0, "raman_active": false, "kinetic_energy": "O 63%, Pr 15%", "motion": "turns NbO₅ groups"}, {"frequency_cm-1": 188, "symmetry": "A1g", "relative_intensity": null, "raman_active": true, "kinetic_energy": "Nb 64%, Na 19%, O 17%", "motion": "shifts NbO₅ groups"}, {"frequency_cm-1": 188, "symmetry": "Eg", "relative_intensity": null, "raman_active": true, "kinetic_energy": "O 79%", "motion": "turns NbO₅ groups"}, {"frequency_cm-1": 207, "symmetry": "A2u (∥ c)", "relative_intensity": 4, "raman_active": false, "kinetic_energy": "Pr 55%, Nb 26%"}, {"frequency_cm-1": 240, "symmetry": "A1g", "relative_intensity": null, "raman_active": true, "kinetic_energy": "Na 78%"}, {"frequency_cm-1": 244, "symmetry": "Eu (⊥ c)", "relative_intensity": 16, "raman_active": false, "kinetic_energy": "Na 77%"}, {"frequency_cm-1": 247, "symmetry": "A2u (∥ c)", "relative_intensity": 8, "raman_active": false, "kinetic_energy": "Na 83%"}, {"frequency_cm-1": 255, "symmetry": "A1u", "relative_intensity": null, "raman_active": false, "kinetic_energy": "O 100%", "motion": "turns NbO₅ groups"}, {"frequency_cm-1": 263, "symmetry": "Eg", "relative_intensity": null, "raman_active": true, "kinetic_energy": "Na 61%, O 28%"}, {"frequency_cm-1": 265, "symmetry": "B2g", "relative_intensity": null, "raman_active": true, "kinetic_energy": "O 100%", "motion": "bends NbO₅ groups"}, {"frequency_cm-1": 287, "symmetry": "Eu (⊥ c)", "relative_intensity": 12, "raman_active": false, "kinetic_energy": "O 97%", "motion": "bends NbO₅ groups"}, {"frequency_cm-1": 346, "symmetry": "Eg", "relative_intensity": null, "raman_active": true, "kinetic_energy": "O 97%", "motion": "bends NbO₅ groups"}, {"frequency_cm-1": 364, "symmetry": "Eu (⊥ c)", "relative_intensity": 100, "raman_active": false, "kinetic_energy": "O 70%, Nb 30%", "motion": "bends NbO₅ groups"}, {"frequency_cm-1": 398, "symmetry": "A2u (∥ c)", "relative_intensity": 21, "raman_active": false, "kinetic_energy": "O 75%, Nb 18%", "motion": "bends NbO₅ groups"}, {"frequency_cm-1": 400, "symmetry": "Eg", "relative_intensity": null, "raman_active": true, "kinetic_energy": "O 75%, Nb 22%", "motion": "bends NbO₅ groups"}, {"frequency_cm-1": 429, "symmetry": "A1g", "relative_intensity": null, "raman_active": true, "kinetic_energy": "O 94%", "motion": "bends NbO₅ groups"}, {"frequency_cm-1": 481, "symmetry": "B1g", "relative_intensity": null, "raman_active": true, "kinetic_energy": "O 100%", "motion": "bends NbO₅ groups"}, {"frequency_cm-1": 486, "symmetry": "B1u", "relative_intensity": null, "raman_active": false, "kinetic_energy": "O 100%", "motion": "stretches Nb–O antisymmetrically"}, {"frequency_cm-1": 525, "symmetry": "B2g", "relative_intensity": null, "raman_active": true, "kinetic_energy": "O 100%", "motion": "stretches Nb–O antisymmetrically"}, {"frequency_cm-1": 550, "symmetry": "B2u", "relative_intensity": null, "raman_active": false, "kinetic_energy": "O 100%", "motion": "bends NbO₅ groups"}, {"frequency_cm-1": 572, "symmetry": "Eu (⊥ c)", "relative_intensity": 86, "raman_active": false, "kinetic_energy": "O 88%", "motion": "stretches Nb–O antisymmetrically"}, {"frequency_cm-1": 584, "symmetry": "Eg", "relative_intensity": null, "raman_active": true, "kinetic_energy": "O 85%", "motion": "stretches Nb–O antisymmetrically"}, {"frequency_cm-1": 711, "symmetry": "A2u (∥ c)", "relative_intensity": 29, "raman_active": false, "kinetic_energy": "O 90%", "motion": "stretches Nb–O"}, {"frequency_cm-1": 730, "symmetry": "A1g", "relative_intensity": null, "raman_active": true, "kinetic_energy": "O 90%", "motion": "stretches Nb–O"}, {"frequency_cm-1": 811, "symmetry": "A1g", "relative_intensity": null, "raman_active": true, "kinetic_energy": "O 89%", "motion": "stretches Nb–O"}, {"frequency_cm-1": 811, "symmetry": "A2u (∥ c)", "relative_intensity": 20, "raman_active": false, "kinetic_energy": "O 92%", "motion": "stretches Nb–O"}]}, "ground_state": {"method": "r²SCAN", "program": "our DFT code", "energy_above_hull_meV_per_atom": 0, "magnetic_order_without_4f_moments": "none"}, "notes_on_the_results": {"notes": ["The second strongest line, at 572 cm⁻¹, is 86% as strong as the strongest, so a small error could make them change places.", "The Born charges, as means over directions and each element's atoms, are 1.22 for K, 1.21 for Na, 3.85 for Pr, 4.32 for Nb and −2.12 for O. A line's dipole needn't follow from the mean Born charges, since their principal values run from −3.27 to −1.09 for O."]}, "run_times": {"this_property": ["Our DFT code, r²SCAN DFPT Γ-point phonons, permittivity and Born charges with their ground state (18 atoms, 36 k-points): 2.0 min on 16 vCPUs (AMD EPYC)."]}}